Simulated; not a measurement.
{"formula": "HfNi2ZnAl4", "space_group": "I4/mmm", "property": "electric field gradients and quadrupole couplings", "method": {"name": "r²SCAN", "program": "our DFT code", "known_error": "In our tests on 74 crystals, 83 quadrupole couplings of various elements lay typically 10% from the measured ones, and within 25% four times in five, though small ones can be far off."}, "notes": ["The gradients are for atoms at rest. Vzz is the tensor's principal value of largest size. A coupling is the size of eQVzz/h, for the isotope's tabulated quadrupole moment Q (Stone, IAEA, INDC(NDS)-0833, 2021).", "Spin–orbit coupling is left out, which can move the gradients at and beside Hf. In our tests it moved some heavy elements' by next to nothing, and Bi's in Bi₂Se₃ by over half.", "The gradient at Ni is less sure than the known error says. In our repeats of gradients over 0.3 × 10²¹ V/m² that passed our other checks, our DFT code's and VASP's sizes differed by over a quarter at 17 of 48 sites of Ni and 12 of 44 of Ir, against 4% of all others."], "caution": "Some of these results are doubtful; see the notes after them.", "values": {"sites": {"Hf": {"Vzz_1e21_V_per_m2": -0.35, "asymmetry": 0.0, "isotope": "177Hf", "quadrupole_coupling_size_MHz": 28.4, "highest_NQR_line_MHz": 6.08}, "Ni": {"Vzz_1e21_V_per_m2": -1.73, "asymmetry": 0.0, "isotope": "61Ni", "quadrupole_coupling_size_MHz": 6.79, "highest_NQR_line_MHz": 3.4}, "Zn": {"Vzz_1e21_V_per_m2": 5.25, "asymmetry": 0.0, "isotope": "67Zn", "quadrupole_coupling_size_MHz": 15.5, "highest_NQR_line_MHz": 4.64}, "Al": {"Vzz_1e21_V_per_m2": 2.11, "asymmetry": 0.38, "Vzz_axis": "at right angles to c", "isotope": "27Al", "quadrupole_coupling_size_MHz": 7.46, "highest_NQR_line_MHz": 2.18}}}, "structure": {"cell": {"a": 3.97, "c": 14.41}, "sites": [["Hf", "2a", 0, 0, 0], ["Ni", "4e", 0, 0, 0.2387], ["Zn", "2b", 0, 0, 0.5], ["Al", "8g", 0, 0.5, 0.146]], "relaxed_in": "r²SCAN", "starting_structure": "a calculated one, made by putting other elements into a structure from the Materials Project or the Crystallography Open Database and relaxing it with the learned potential PET-OMat"}, "ground_state": {"method": "r²SCAN", "program": "our DFT code", "energy_above_hull_meV_per_atom": 41, "magnetic_order": "none"}, "notes_on_the_results": {"notes": ["By Löwdin's projections, Al's p orbital along the axis of Vzz holds 0.75 electrons, and the two across it 0.86 each on average. These counts move charge from anions to cations, so they compare only between sites with like neighbours, and to about 0.03 electron. In our tests an imbalance of under 0.2 electron followed the gradient poorly.", "At Hf, Ni and Zn, a coarser mesh of k-points may change the gradient by up to a quarter, or by 0.04 × 10²¹ V/m² where it is small."]}, "run_times": {"this_property": ["Our DFT code, r²SCAN single point with electric field gradients (8 atoms, 3,456 k-points): 14 s on 16 vCPUs (AMD EPYC).", "Our DFT code, r²SCAN single point with electric field gradients (8 atoms, 1,728 k-points): 28 s on 4 vCPUs (AMD EPYC).", "Our DFT code, r²SCAN single point (8 atoms, 800 k-points): 16 s on 4 vCPUs (AMD EPYC).", "Together these used 6.7 vCPU-minutes."]}}